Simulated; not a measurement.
{"formula": "Ga2VI8", "space_group": "C2/m", "property": "electric field gradients and quadrupole couplings", "method": {"name": "r²SCAN+U+rVV10 (U = 1 eV on V)", "program": "dft", "known_error": "In our tests on 74 crystals, none a known magnet or with a U, 83 quadrupole couplings lay typically 10% from the measured ones, but small ones can be far off, and in four salts with nearly degenerate d orbitals Fe's Mössbauer splittings were mostly 1.6 to 3 times too large."}, "notes": ["The gradients are for atoms at rest. Vzz is the tensor's principal value of largest size. A coupling is the size of eQVzz/h, for the isotope's tabulated quadrupole moment Q (Stone, IAEA, INDC(NDS)-0833, 2021). A site's number counts its element's sites in the structure's order.", "Spin–orbit coupling is left out, which can move the gradients at and beside I. In our tests it moved some heavy elements' by next to nothing, and Bi's in Bi₂Se₃ by over half.", "The gradients are those of the magnetic state, whose order, uneven filling of the orbitals or slight distortion can give a site a gradient or an asymmetry that the structure's symmetry forbids. Where it makes a site's atoms differ, the largest is given. An NQR line leaves out the hyperfine field of that order, which would split it.", "The remaining notes are on the crystal's structure and ground state.", "In our tests on five chlorides and bromides, the gap in r²SCAN with a U was up to 1.5 eV too narrow.", "r²SCAN+U+rVV10 can choose the wrong magnetic order, or give one to a crystal that really has none."], "caution": "Some of these results are doubtful; see the notes after them.", "values": {"sites": {"Ga": {"Vzz_1e21_V_per_m2": -2.86, "asymmetry": 0.8, "isotope": "69Ga", "quadrupole_coupling_size_MHz": 11.8, "highest_NQR_line_MHz": 6.5}, "V": {"Vzz_1e21_V_per_m2": 0.82, "asymmetry": 0.03, "isotope": "51V", "quadrupole_coupling_size_MHz": 1.03, "highest_NQR_line_MHz": 0.22}, "I1": {"Vzz_1e21_V_per_m2": 57.6, "asymmetry": 0.5, "Vzz_axis": "along c (towards a neighbouring Ga)", "isotope": "127I", "quadrupole_coupling_size_MHz": 958, "highest_NQR_line_MHz": 275}, "I2": {"Vzz_1e21_V_per_m2": 68.1, "asymmetry": 0.01, "Vzz_axis": "towards a neighbouring Ga", "isotope": "127I", "quadrupole_coupling_size_MHz": 1134, "highest_NQR_line_MHz": 340}, "I3": {"Vzz_1e21_V_per_m2": 48.9, "asymmetry": 0.81, "Vzz_axis": "towards a neighbouring Ga", "isotope": "127I", "quadrupole_coupling_size_MHz": 814, "highest_NQR_line_MHz": 222}}}, "structure": {"cell": {"a": 14.384, "b": 8.64, "c": 6.804, "beta": 92.45}, "sites": [["Ga", "4i", 0.1726, 0, 0.6136], ["V", "2a", 0, 0, 0], ["I", "4i", 0.1728, 0, 0.2354], ["I", "4i", 0.3407, 0, 0.7313], ["I", "8j", 0.0811, 0.2295, 0.7586]], "relaxed_in": "r²SCAN+U+rVV10 (U = 1 eV on V)", "starting_structure": "a calculated one from the Open Quantum Materials Database"}, "ground_state": {"method": "r²SCAN+U+rVV10", "program": "dft", "energy_above_hull_meV_per_atom": 5, "magnetic_order": "antiferromagnetic"}, "notes_on_the_results": {"notes": ["By Löwdin's projections, I1's p orbital along the axis of Vzz holds 1.46 electrons, and the two across it 1.87 each on average; I2's p orbital along the axis of Vzz holds 1.44 electrons, and the two across it 1.91 each on average; I3's p orbital along the axis of Vzz holds 1.50 electrons, and the two across it 1.85 each on average. These counts move charge from anions to cations, so they compare only between sites with like neighbours, and to about 0.03 electron. In our tests such counts followed large changes of a gradient, but not always those of about 10%.", "Where the asymmetry is near 1, Vzz's sign and axis say little.", "The remaining notes are on the crystal's structure and ground state.", "The crystal's relaxation moved far from the starting structure."]}, "run_times": {"this_property": ["r²SCAN+U+rVV10 single point with electric field gradients (22 atoms, 45 k-points, spin-polarised): 62 s on 16 vCPUs (Intel Xeon).", "r²SCAN+U+rVV10 single point (22 atoms, 45 k-points, spin-polarised): 89 s on 16 vCPUs (Intel Xeon).", "Together these used 40 vCPU-minutes."]}}